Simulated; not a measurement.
{"material": "amorphous SiO₂/largely crystalline HfO₂ with an oxide layer of Tb", "family": "dipole layers between amorphous silica and largely crystalline hafnia", "design": {"dopant": "Tb", "codopant": null, "share": 50}, "added_cations_1e14_per_cm2": {"Tb": 7.26}, "method": "Learned potentials made this structure. NEP89 quenched the two films, and PET-MAD relaxed them, and then, with every mass set to 25 u, melted the middle of the stack at 5000 K, held it at 3200 K for 4.5 ps, cooled it to 1400 K in 9 ps and then to 100 K, and relaxed it. r²SCAN in our DFT code at 500 eV (PAW, Γ point, dipole correction) then relaxed it for up to 12 steps, towards 0.12 eV/Å. Atoms tagged 0 stayed where the potentials put them, and those tagged 2 moved as one body. The undoped stacks' and crystalline oxides' values were calculated beforehand in our DFT code, with the same PAW files. A threshold shift is the vacuum step of a blank, which is the same stack with a layer of HfO₂, less this stack's. The learned potential is poor for open 4f shells, so it melted Y in place of Tb, and only the DFT relaxation tells the two apart. There Tb is trivalent, with its 4f electrons held in the core, so their levels are left out of the gap.", "check_against_measurements": "This method missed its check: for six elements, differences between mean shifts were 0.32 V off, where 0.25 was allowed and predicting no change gives 0.44. That supports a large change's direction, and not its size. The other quantities are unchecked. No measured shift was compared for Tb.", "limits": "There is no silicon channel, gate metal or fixed charge, and the layer was put at the interface by hand. The potentials have no explicit long-range electrostatics. PET-MAD's energies favour large dipoles more than r²SCAN's do, so it probably exaggerates differences between layers. The slab's free faces can set its gap. The melt's height is fixed by an assumed volume for each oxide, which the added thickness mostly repeats.", "note": "This is one small glass. Its step scatters from glass to glass by 0.6 to 1.2 V, depending on the layer, so only the mean of many is a prediction. A state's shares are as our DFT code divides it among the atoms, and another division would give other shares.", "caution": "Some of these results are doubtful; see the notes after them.", "zero_of_the_shifts": "The blank only adds HfO₂ to HfO₂, which should shift nothing, yet its vacuum step lies 0.26 ± 0.05 V from that of the stack with no layer, for an unknown cause. So the zero of these shifts is unsure by about that much, and those from the blank were mostly more negative than the measured ones.", "threshold_shift_of_all_cells_V": {"mean": -0.387, "standard_error": 0.08, "cells": 128, "mean_from_the_stack_with_no_layer": -0.123}, "r2SCAN": {"vacuum_step_hafnia_less_silica_eV": -1.517, "slab_gap_eV": 4.231, "highest_filled_state_shares": {"Si": 0.0, "O": 0.95, "Hf": 0.03, "Tb": 0.01}, "lowest_empty_state_shares": {"Si": 0.0, "O": 0.4, "Hf": 0.6, "Tb": 0.0}, "threshold_shift_V": 0.276, "largest_force_left_eV_per_angstrom": 0.096, "dopants": {"Tb": {"effective_coordination_number": 5.71, "oxygen_bond_angstrom": 2.291, "share_of_its_oxygens_on_Si": 0.42, "share_of_its_oxygens_on_Hf": 0.73}}, "Si_O_Si_bridges": 42, "oxygens_on_one_Si": 12, "O_O_bonds": 0}, "structure_from_the_learned_potentials": {"cell_angstrom": [10.5, 10.5, 29.0], "elements": "Si Si O O O O Si Si O Si Si Si O O Si O O O O O Si Si Si O Si Si O O Si Si O Si O O O O O Si Si O O O O O O O O O O O Si O Si O O O Si O O O Si O O O O O O O O Si Si O O O O O Hf Hf Hf O O O Hf O O O O O Hf O Hf O Hf O O O O Hf O O Hf O Hf Hf Hf O O Hf Hf O Hf O O O O O Hf O O O O O Hf Hf Hf O Hf O Hf O O O O O O Hf O O O O O Hf O Hf Tb O O O Tb Tb Tb Tb O Tb O Tb O O O O O Tb O O", "tags": "11101110100010000010101010011111000100001110011001001010010111100110010111211111121212222121212112221222111211222212111221212112221111222222112111111111111111111111", "positions_angstrom": [[4.035, 0.369, 13.701], [8.079, 1.098, 9.13], [1.844, 5.748, 9.541], [2.651, 1.291, 7.171], [4.622, 9.461, 12.987], [10.0, 9.273, 11.514], [3.936, 8.115, 12.318], [8.625, 1.405, 6.062], [8.68, 7.55, 12.989], [2.862, 2.906, 7.102], [1.826, 6.92, 8.455], [10.411, 3.842, 6.012], [2.886, 7.515, 13.391], [6.499, 3.457, 7.335], [7.624, 4.631, 7.379], [4.256, 3.054, 6.18], [7.015, 5.874, 6.555], [8.949, 10.359, 5.639], [7.515, 9.772, 12.342], [7.37, 8.236, 5.514], [10.497, 0.244, 11.008], [3.783, 0.12, 7.209], [2.838, 4.496, 9.843], [3.461, 9.398, 6.178], [8.473, 8.678, 11.698], [7.291, 8.768, 8.72], [8.755, 1.414, 7.705], [8.707, 7.962, 15.751], [9.694, 2.927, 12.543], [7.725, 3.97, 10.285], [10.376, 1.46, 12.114], [5.034, 5.383, 11.533], [2.096, 7.242, 5.308], [6.136, 8.044, 7.83], [7.091, 1.838, 5.576], [0.469, 7.967, 14.308], [9.135, 4.276, 6.925], [0.604, 6.722, 5.796], [6.324, 7.329, 6.366], [3.176, 3.6, 8.56], [4.666, 1.704, 13.022], [1.536, 0.104, 10.412], [7.376, 2.423, 9.814], [7.843, 4.937, 8.943], [9.776, 2.42, 5.43], [7.801, 8.182, 10.23], [1.555, 8.4, 9.065], [1.421, 3.504, 6.595], [3.222, 7.095, 7.631], [9.033, 3.764, 11.258], [3.409, 7.758, 6.153], [8.639, 8.682, 7.761], [9.473, 7.319, 14.43], [4.869, 7.239, 5.644], [5.063, 6.966, 11.988], [10.0, 7.893, 5.531], [8.78, 8.806, 6.112], [3.305, 8.678, 10.949], [7.026, 10.352, 8.968], [6.565, 4.652, 11.319], [2.003, 7.602, 14.777], [9.669, 5.82, 15.097], [2.275, 3.544, 10.963], [5.224, 0.85, 6.984], [3.758, 9.966, 8.67], [1.989, 6.168, 15.58], [4.267, 5.244, 10.145], [0.204, 5.249, 5.175], [0.657, 6.54, 7.413], [2.559, 9.476, 9.75], [5.748, 2.313, 6.463], [9.395, 0.671, 9.932], [0.434, 4.874, 17.461], [2.628, 2.803, 15.403], [7.879, 2.496, 23.819], [5.313, 4.386, 17.842], [2.387, 6.065, 17.822], [4.447, 4.252, 19.626], [5.042, 7.71, 19.671], [3.089, 0.516, 17.118], [6.191, 5.735, 20.087], [2.629, 6.0, 23.813], [5.838, 6.26, 16.479], [10.321, 2.499, 23.762], [4.249, 2.018, 19.142], [7.881, 5.994, 23.814], [2.622, 9.5, 23.817], [10.275, 7.751, 21.805], [9.026, 7.748, 23.392], [5.724, 0.205, 17.644], [6.439, 9.496, 22.292], [1.13, 2.334, 20.187], [9.026, 0.745, 23.394], [9.034, 8.059, 18.522], [7.552, 4.242, 22.003], [6.122, 9.476, 20.251], [5.825, 8.243, 15.671], [3.773, 0.747, 23.392], [5.025, 0.746, 21.808], [7.554, 0.743, 22.006], [0.418, 4.209, 19.498], [5.026, 7.745, 21.805], [3.773, 7.749, 23.389], [3.775, 4.248, 23.394], [7.595, 4.256, 18.927], [0.48, 3.662, 13.216], [6.144, 7.861, 18.072], [1.189, 6.001, 22.286], [9.862, 1.095, 19.626], [3.675, 6.201, 19.518], [6.439, 5.995, 22.291], [7.553, 7.747, 22.004], [5.025, 4.246, 21.809], [10.276, 0.747, 21.806], [6.484, 2.793, 20.109], [10.322, 6.0, 23.759], [0.063, 7.788, 19.711], [8.022, 0.175, 15.697], [2.518, 4.187, 18.718], [2.303, 7.751, 21.998], [2.304, 0.75, 22.001], [9.244, 2.989, 19.551], [6.438, 2.493, 22.292], [8.254, 2.122, 15.735], [1.186, 9.5, 22.287], [7.826, 2.97, 17.437], [6.021, 0.851, 19.516], [10.317, 9.5, 23.762], [1.19, 2.499, 22.289], [2.628, 2.5, 23.818], [4.356, 4.459, 12.671], [5.984, 5.276, 14.856], [7.62, 5.665, 17.29], [0.871, 9.567, 20.161], [5.064, 9.496, 23.76], [9.026, 4.244, 23.39], [5.07, 2.496, 23.766], [5.072, 6.0, 23.765], [7.874, 9.496, 23.825], [2.304, 4.249, 22.003], [1.074, 6.042, 20.188], [9.443, 6.411, 17.218], [10.276, 4.245, 21.804], [4.253, 9.181, 16.825], [6.191, 3.554, 13.57], [6.259, 2.417, 15.329], [2.518, 8.87, 15.675], [4.74, 0.153, 15.161], [6.691, 9.628, 14.27], [0.8, 4.194, 15.335], [7.649, 9.355, 17.466], [2.478, 0.548, 19.197], [3.968, 6.982, 17.0], [1.42, 0.791, 15.785], [8.066, 0.431, 19.062], [2.687, 2.847, 12.868], [0.502, 0.74, 18.071], [8.43, 2.796, 13.621], [0.917, 7.406, 17.926], [10.274, 2.264, 15.697], [2.437, 0.594, 13.692], [4.55, 2.193, 16.678], [9.239, 5.516, 19.213], [3.71, 9.077, 18.868]]}, "structure_after_r2SCAN": {"cell_angstrom": [10.5, 10.5, 29.0], "elements": "Si Si O O O O Si Si O Si Si Si O O Si O O O O O Si Si Si O Si Si O O Si Si O Si O O O O O Si Si O O O O O O O O O O O Si O Si O O O Si O O O Si O O O O O O O O Si Si O O O O O Hf Hf Hf O O O Hf O O O O O Hf O Hf O Hf O O O O Hf O O Hf O Hf Hf Hf O O Hf Hf O Hf O O O O O Hf O O O O O Hf Hf Hf O Hf O Hf O O O O O O Hf O O O O O Hf O Hf Tb O O O Tb Tb Tb Tb O Tb O Tb O O O O O Tb O O", "tags": "11101110100010000010101010011111000100001110011001001010010111100110010111211111121212222121212112221222111211222212111221212112221111222222112111111111111111111111", "positions_angstrom": [[4.091, 0.244, 13.431], [8.112, 1.064, 9.13], [1.884, 5.785, 9.564], [2.651, 1.291, 7.171], [4.752, 9.382, 12.767], [10.093, 9.238, 11.442], [4.091, 8.022, 12.149], [8.625, 1.405, 6.062], [8.813, 7.486, 12.843], [2.862, 2.906, 7.102], [1.826, 6.92, 8.455], [10.411, 3.842, 6.012], [3.078, 7.395, 13.233], [6.499, 3.457, 7.335], [7.624, 4.631, 7.379], [4.256, 3.054, 6.18], [7.015, 5.874, 6.555], [8.949, 10.359, 5.639], [7.659, 9.805, 12.269], [7.37, 8.236, 5.514], [10.572, 0.206, 10.944], [3.783, 0.12, 7.209], [2.87, 4.523, 9.817], [3.461, 9.398, 6.178], [8.559, 8.658, 11.636], [7.291, 8.768, 8.72], [8.755, 1.414, 7.705], [9.003, 7.892, 15.604], [9.863, 2.934, 12.393], [7.821, 3.936, 10.236], [10.496, 1.448, 12.014], [5.139, 5.31, 11.44], [2.096, 7.242, 5.308], [6.136, 8.044, 7.83], [7.091, 1.838, 5.576], [0.662, 7.899, 14.07], [9.135, 4.276, 6.925], [0.604, 6.722, 5.796], [6.324, 7.329, 6.366], [3.176, 3.6, 8.56], [4.794, 1.558, 12.778], [1.617, 0.087, 10.377], [7.428, 2.391, 9.823], [7.843, 4.937, 8.943], [9.776, 2.42, 5.43], [7.827, 8.17, 10.198], [1.529, 8.413, 9.015], [1.421, 3.504, 6.595], [3.222, 7.095, 7.631], [9.183, 3.76, 11.121], [3.409, 7.758, 6.153], [8.639, 8.682, 7.761], [9.669, 7.257, 14.23], [4.869, 7.239, 5.644], [5.228, 6.89, 11.847], [10.0, 7.893, 5.531], [8.78, 8.806, 6.112], [3.357, 8.538, 10.816], [7.026, 10.352, 8.968], [6.666, 4.584, 11.26], [2.176, 7.547, 14.583], [9.886, 5.754, 14.875], [2.254, 3.568, 10.891], [5.224, 0.85, 6.984], [3.758, 9.966, 8.67], [2.204, 6.132, 15.401], [4.337, 5.207, 10.071], [0.204, 5.249, 5.175], [0.657, 6.54, 7.413], [2.582, 9.43, 9.711], [5.748, 2.313, 6.463], [9.444, 0.619, 9.884], [0.679, 4.848, 17.231], [2.87, 2.71, 15.138], [8.158, 2.468, 23.514], [5.55, 4.408, 17.567], [2.638, 6.045, 17.591], [4.706, 4.198, 19.322], [5.327, 7.66, 19.386], [3.312, 0.482, 16.913], [6.492, 5.703, 19.801], [2.908, 5.973, 23.507], [6.093, 6.225, 16.191], [10.6, 2.471, 23.456], [4.545, 2.003, 18.824], [8.16, 5.967, 23.509], [2.901, 9.472, 23.511], [10.553, 7.724, 21.5], [9.304, 7.72, 23.086], [5.97, 0.142, 17.328], [6.718, 9.468, 21.986], [1.401, 2.297, 19.891], [9.305, 0.717, 23.088], [9.263, 8.002, 18.326], [7.831, 4.215, 21.697], [6.409, 9.454, 19.928], [6.122, 8.321, 15.409], [4.052, 0.719, 23.087], [5.304, 0.718, 21.502], [7.833, 0.716, 21.7], [0.672, 4.174, 19.218], [5.304, 7.717, 21.5], [4.052, 7.721, 23.084], [4.054, 4.22, 23.088], [7.834, 4.242, 18.659], [0.639, 3.665, 13.054], [6.396, 7.772, 17.786], [1.468, 5.973, 21.98], [10.137, 1.051, 19.34], [3.959, 6.16, 19.24], [6.718, 5.967, 21.985], [7.832, 7.72, 21.698], [5.304, 4.219, 21.503], [10.555, 0.719, 21.501], [6.75, 2.766, 19.83], [10.601, 5.972, 23.454], [0.33, 7.77, 19.423], [8.491, 0.131, 15.511], [2.782, 4.142, 18.412], [2.582, 7.724, 21.692], [2.583, 0.723, 21.695], [9.514, 2.942, 19.18], [6.717, 2.465, 21.987], [8.534, 2.08, 15.528], [1.465, 9.473, 21.981], [7.861, 2.902, 17.164], [6.335, 0.825, 19.183], [10.596, 9.473, 23.456], [1.468, 2.472, 21.983], [2.907, 2.472, 23.512], [4.467, 4.349, 12.547], [6.155, 4.991, 14.719], [7.864, 5.618, 17.019], [1.133, 9.549, 19.879], [5.343, 9.468, 23.454], [9.305, 4.217, 23.084], [5.349, 2.468, 23.46], [5.35, 5.972, 23.46], [8.153, 9.469, 23.519], [2.583, 4.222, 21.697], [1.362, 6.016, 19.872], [9.691, 6.369, 16.98], [10.554, 4.218, 21.498], [4.466, 9.117, 16.564], [6.329, 3.347, 13.338], [6.539, 1.913, 14.933], [2.679, 8.817, 15.475], [4.701, 0.097, 14.934], [6.807, 10.046, 14.178], [1.076, 4.15, 15.14], [7.916, 9.27, 17.192], [2.763, 0.512, 18.973], [4.228, 6.942, 16.703], [1.61, 0.68, 15.586], [8.343, 0.414, 18.76], [2.804, 2.733, 12.7], [0.762, 0.665, 17.804], [8.619, 2.788, 13.471], [1.151, 7.384, 17.639], [10.529, 2.253, 15.544], [2.506, 0.479, 13.403], [4.787, 2.107, 16.398], [9.489, 5.471, 18.96], [3.957, 9.002, 18.603]]}, "notes_on_the_results": {"known_limit": "Where our DFT code holds a lanthanide's 4f shell in the core, it uses pslibrary's PAW files with an added f projector. That projector was set by agreement with VASP, so a repeat in VASP isn't wholly independent. "}, "run_times": ["melt and quench of 2 cells with the learned potential PET-MAD, 64 runs (164 atoms): 2,140 to 5,360 s each on 4 vCPUs (AMD EPYC, Intel Xeon).", "r²SCAN relaxation in our DFT code, 128 runs (164 atoms): 125 to 1,209 s each on 16 vCPUs (AMD EPYC, Intel Xeon).", "HSE06 single point in our DFT code, 4 runs (164 atoms): 485 to 1,834 s each on 16 vCPUs (AMD EPYC, Intel Xeon)."]}